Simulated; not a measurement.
{"formula": "Sr2Mg3Rh2", "space_group": "C2/m", "property": "plasma frequency and Fermi velocity", "method": {"name": "r²SCAN", "program": "The DFT code and BoltzTraP2 26.3.1", "known_error": "In our tests on 28 metals, its plasma frequencies missed the measured ones by 13% in the median and were mostly too high, most of all in the magnets Fe and FeSn, at 1.7 and 2.6 times the measured."}, "notes": ["BoltzTraP2 interpolated the bands from 2496 irreducible k-points. The sums over the Fermi surface are at 300 K, without spin–orbit coupling. The plasma frequency is Drude's, unscreened. All electrons are taken to have one mean free path λ, which isn't calculated. Correlations that make electrons heavier are left out."], "structure": {"cell": {"a": 11.204, "b": 4.334, "c": 7.765, "beta": 116.74}, "sites": [["Sr", "4i", 0.3608, 0, 0.2184], ["Mg", "2a", 0, 0, 0], ["Mg", "4i", 0.1527, 0, 0.4295], ["Rh", "4i", 0.3666, 0, 0.798]], "relaxed_in": "r²SCAN", "starting_structure": "a calculated one from the Alexandria database"}, "values": {"plasma_frequency_eV": 3.75, "rms_fermi_velocity_1e5_m_per_s": 4.9, "resistivity_times_mean_free_path_1e-16_ohm_m2": 18.3, "lowest_plasma_frequency_eV": 3.33, "highest_plasma_frequency_eV": 3.96, "resistivity_times_mean_free_path_along_best_axis_1e-16_ohm_m2": 15.4, "resistivity_times_mean_free_path_along_worst_axis_1e-16_ohm_m2": 24.2}, "ground_state": {"method": "r²SCAN", "program": "dft", "energy_above_hull_meV_per_atom": 22, "magnetic_order": "none"}, "notes_on_the_results": {"notes": ["The plasma frequency is 3.96 eV along b, 3.94 at 6° from [101] and 3.33 at 17° from [10−1], with a root mean square of 3.75. On their own k-mesh, these sums have 0.54 states per eV and atom at the Fermi level.", "The resistivity times λ is 15.4 × 10⁻¹⁶ Ω m² at 5° from [101], 17.4 along b and 24.2 at 18° from [10−1], with a harmonic mean of 18.3."]}, "run_times": {"this_property": ["r²SCAN single point with band energies, 8 runs (7 atoms, 288 k-points): from 10 s (bands at 128 k-points) to 17 s (bands at 1,248 k-points) on 16 vCPUs (AMD EPYC), summing to 94 s.", "BoltzTraP2, band interpolation and Boltzmann transport, 4 runs (7 atoms, 4 bands): from 4 s (128 irreducible k-points) to 35 s (2,496 irreducible k-points) on 4 vCPUs (AMD EPYC), summing to 52 s.", "Together these used 29 vCPU-minutes."]}}